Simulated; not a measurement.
{"formula": "HfI4", "space_group": "C2/c", "property": "point defect", "of": {"defect": "Te on I's site", "site": ["I", "8f", 0.1742, 0.1172, 0.37]}, "method": {"name": "r²SCAN+rVV10 supercell at one k-point, searched from several starting structures in PBEsol, corrected for its size, and set against HSE06's band edges", "program": "VASP 6.6.1, with our DFT code for the band edges and the permittivity, and pydefect 0.10.1 for the correction", "known_error": "Twenty-four acceptors' levels were 0.26 eV from measured ones on average, and mostly too deep; formation energies were 0.5 eV off for Schottky and Frenkel pairs, nearly all in halides, and a like calculation of neutral oxygen vacancies was 0.8 eV off."}, "notes": ["The remaining notes are on the crystal's structure and ground state.", "The gap of a halide in r²SCAN+rVV10 is typically 25 to 35% too narrow, by our tests.", "With spin–orbit coupling a gap in r²SCAN+rVV10 is usually too narrow, so it needn't be nearer the real one than the gap without."], "caution": "Some of these results are doubtful; see the notes after them.", "values": {"host_band_gap_eV": 2.86, "stable_charges": [1, 0, -1], "transition_levels": [{"charges": "+1/0", "above_valence_band_eV": 0.69, "below_conduction_band_eV": 2.17}, {"charges": "0/-1", "above_valence_band_eV": 1.26, "below_conduction_band_eV": 1.6}], "formation_energy_with_fermi_level_at_valence_band_top_eV": {"+1": 0.72, "0": 1.41, "-1": 2.67}, "formation_energy_with_fermi_level_in_mid_gap_eV": 1.24, "growth_for_these_energies": {"favours_the_defect": "most", "chemical_potentials_from_elements_at_0_K_eV": {"Te": -1.03, "I": -1.06}, "in_equilibrium_with": ["I₂ gas at 1000 K and 1 bar", "solid HfTe₂ from the Materials Project"]}, "unpaired_electrons": {"+1": 0, "0": 1, "-1": 0}, "capture_of_a_carrier": {"charge_before": 0, "captures": "electron", "zero_phonon_line_eV": 1.6, "relaxation_energy_eV": 0.55, "mean_phonon_energy_meV": 15, "huang_rhys_factor": 37.3, "classical_barrier_to_nonradiative_capture_eV": 0.51, "emission_peak_if_radiative_eV": 1.05, "emission_width_at_300_K_eV": 0.4}}, "structure": {"cell": {"a": 11.801, "b": 11.813, "c": 12.918, "beta": 116.36}, "sites": [["Hf", "8f", 0.0772, 0.1385, 0.1248], ["I", "8f", 0.0535, 0.3658, 0.115], ["I", "8f", 0.0633, 0.1161, 0.6201], ["I", "8f", 0.1742, 0.1172, 0.37], ["I", "8f", 0.1898, 0.3759, 0.8645]], "relaxed_in": "r²SCAN+rVV10", "starting_structure": "a measured one from the Crystallography Open Database"}, "ground_state": {"method": "r²SCAN+rVV10", "program": "our DFT code", "energy_above_hull_meV_per_atom": 0, "magnetic_order": "none"}, "notes_on_the_results": {"notes": ["Charges from +1 to −1 were calculated, in a supercell of 60 atoms whose images lie 11.8 Å apart. There, at one mean-value k-point, away from Γ, VASP relaxed eleven defect structures with PBEsol, and then, with r²SCAN+rVV10, the best at each charge that the defect held. A relaxation stops, often at its first step in the second functional, once it is predicted to gain under 4 meV more in the first or 8 meV in the second, and that gain is counted. One that runs out of steps may have up to 50 meV left. The size correction (after Kumagai and Oba) uses a static permittivity of 5.5 to 9.0 by axis. Of three sites it is on the one that is lowest at a charge of −1, by 0.01 and 0.53 eV in PBEsol. Its other charges were started only there, and on another site its levels may differ. Of the four sites that I has, only three were calculated.", "Aligned by the mean electrostatic potential, HSE06's valence-band top lies 0.31 eV below r²SCAN+rVV10's, and its conduction-band bottom 0.24 eV above r²SCAN+rVV10's, whose gap is 2.31 eV with the supercell's settings. These values leave out spin–orbit coupling, which narrows the ground state's gap by 0.28 eV. Unless it is said below, a deep level stays put while those edges move, so its depth changes by that edge's shift.", "At a charge of −1, it has 2 Hf at 2.72 to 2.82 Å, where I had 2 Hf at 2.86 to 3.01 Å. At a charge of 0, with one unpaired electron and 62% of the atoms' spin on one Te, it has 2 Hf at 2.86 to 2.93 Å, where I had 2 Hf at 2.86 to 3.01 Å. At a charge of +1, it has 1 I at 2.79 Å and 2 Hf at 3.00 Å, where I had 2 Hf at 2.86 to 3.01 Å, and lies 0.6 Å off the site, and one I atom has moved 0.7 Å towards the defect's site.", "At a charge of 0 the defect can capture an electron from the conduction-band bottom, which frees 1.60 eV. The atoms then move, by 6.3 amu^½ Å in mass-weighted distance, and give 0.55 eV to phonons, so the emission peaks at 1.05 eV. Of that relaxation, 0.10 eV is the correction for the cell's size, mostly for the ions' polarisation beyond it. The motion and its forces are only those within the cell. By the forces that set off that motion, the phonons' mean energy is 15 meV, and so the Huang–Rhys factor is 37. That makes the band 0.21 eV wide at half its height in the cold, and 0.40 eV at 300 K. The two states' parabolas cross 0.51 eV up, which is the classical barrier to capture without light. Any error in HSE06's gap passes into these energies. Stiff modes rule the phonons' mean energy, so the Huang–Rhys factor is a lower bound. In our tests in GaN, this method's emission peaks were 0.15 to 0.9 eV too low.", "I₂ is taken as no richer than at 1000 K and 1 bar, and all else is at 0 K. With the Fermi level less than 0.19 eV below the conduction-band bottom its energy is below zero, so it would form until it had pushed the Fermi level back.", "Only the nearest neighbours are listed, so longer bonds may be left out. HSE06 often makes so wide a gap too narrow, by a few tenths of an eV or, in the widest, by over 2 eV, so levels may lie further from one edge or both than is given, and one just inside the true gap may be missed. The edges' error also passes into the formation energies of charged states, and of those with a shallow or localised carrier.", "The remaining notes are on the crystal's structure and ground state.", "The ground state's band edges weren't searched for again with spin–orbit coupling, so its gap with that may be too wide."]}, "run_times": {"this_property": ["Our DFT code, r²SCAN single point (20 atoms, 12 k-points): 16 s on 4 vCPUs (AMD EPYC).", "Our DFT code, r²SCAN single point (20 atoms, 75 k-points): 20 s on 16 vCPUs (AMD EPYC).", "Our DFT code, r²SCAN single point with band energies, 2 runs (20 atoms): 16 s (30 k-points, bands at 4 k-points) and 37 s (12 k-points, bands at 42 k-points) on 16 vCPUs.", "Our DFT code, r²SCAN single point with band energies (20 atoms, 12 k-points, bands at 5 k-points): 25 s on 4 vCPUs (AMD EPYC).", "Our DFT code, HSE06 single point with band energies (20 atoms, 12 k-points, bands at 1 k-point): 6.4 min on 32 vCPUs (Intel Xeon).", "Our DFT code, r²SCAN DFPT Γ-point phonons, permittivity and Born charges with their ground state (20 atoms, 24 k-points, further k-points of its own for the field's response): 4.4 min on 16 vCPUs (Intel Xeon).", "pydefect, finite-size charge corrections, 12 runs: 2 to 3 s each on 4 vCPUs (Intel Xeon), summing to 27 s.", "Its runs, timed or not, include those on the perfect crystal, and any on an element, but not those behind its hull of competing phases."]}}